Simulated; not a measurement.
{"formula": "Pb2MgO5", "space_group": "Cmcm", "property": "electric field gradients and quadrupole couplings", "method": {"name": "r²SCAN", "program": "dft", "known_error": "In our tests on 74 crystals, 83 quadrupole couplings of various elements lay typically 10% from the measured ones, and within 25% four times in five, though small ones can be far off."}, "notes": ["The gradients are for atoms at rest. Vzz is the tensor's principal value of largest size. A coupling is the size of eQVzz/h, for the isotope's tabulated quadrupole moment Q (Stone, IAEA, INDC(NDS)-0833, 2021). A site's number counts its element's sites in the structure's order.", "Spin–orbit coupling is left out, which can move the gradients at and beside Pb. In our tests it moved some heavy elements' by next to nothing, and Bi's in Bi₂Se₃ by over half.", "We haven't compared a gradient at Pb with measurement, so the known error doesn't cover it."], "caution": "Some of these results are doubtful; see the notes after them.", "values": {"sites": {"Pb": {"Vzz_1e21_V_per_m2": -13.4, "asymmetry": 0.15}, "Mg": {"Vzz_1e21_V_per_m2": 1.32, "asymmetry": 0.18, "Vzz_axis": "along a", "isotope": "25Mg", "quadrupole_coupling_size_MHz": 6.35, "highest_NQR_line_MHz": 1.89}, "O1": {"Vzz_1e21_V_per_m2": 7.82, "asymmetry": 1.0, "isotope": "17O", "quadrupole_coupling_size_MHz": 4.84, "highest_NQR_line_MHz": 1.28}, "O2": {"Vzz_1e21_V_per_m2": -9.51, "asymmetry": 0.81, "isotope": "17O", "quadrupole_coupling_size_MHz": 5.89, "highest_NQR_line_MHz": 1.61}, "O3": {"Vzz_1e21_V_per_m2": 7.19, "asymmetry": 0.9, "isotope": "17O", "quadrupole_coupling_size_MHz": 4.45, "highest_NQR_line_MHz": 1.2}}}, "structure": {"cell": {"a": 4.118, "b": 10.811, "c": 10.458}, "sites": [["Pb", "8f", 0, 0.1353, 0.0693], ["Mg", "4c", 0, 0.8115, 0.25], ["O", "4c", 0, 0.2379, 0.25], ["O", "8f", 0, 0.054, 0.6178], ["O", "8f", 0, 0.3005, 0.575]], "relaxed_in": "r²SCAN", "starting_structure": "a calculated one, made by putting other elements into a structure from the Materials Project or the Crystallography Open Database and relaxing it with the learned potential PET-OMat"}, "ground_state": {"method": "r²SCAN", "program": "dft", "energy_above_hull_meV_per_atom": 48, "magnetic_order": "none"}, "notes_on_the_results": {"notes": ["Where the asymmetry is near 1, Vzz's sign and axis say little.", "The remaining notes are on the crystal's structure and ground state.", "At its size, the gap in r²SCAN is typically 20 to 40% too narrow, by our tests, and can be under half the real one."]}, "run_times": {"this_property": ["r²SCAN single point with electric field gradients (16 atoms, 180 k-points): 30 s on 4 vCPUs (Intel Xeon)."]}}